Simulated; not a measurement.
{"formula": "Sc3InS6", "space_group": "R3", "property": "electronic permittivity and Born charges", "method": {"name": "HSE06 perturbation theory, with the ions held, on the structure from r²SCAN", "program": "dft", "known_error": "In our tests of HSE06 on 19 crystals without moments, the electronic permittivity was typically 2% from the measured one, and at worst 35% too low."}, "notes": ["Those differ slightly, which adds to the error of any difference between the runs, and can by itself fail a check.", "The indices and the reflectance, at normal incidence, hold well below the gap and above the vibrations, and the polarisability is by Clausius and Mossotti's relation. A single permittivity is a mean over directions, and the single index and the reflectance follow from the mean electronic permittivity. The principal indices are listed lowest first, and the birefringence is their spread.", "Tensors have x along a and y in the plane of a and b, and a Born tensor is that of the atom at its site's listed position, with a row for each direction of the field. An element's sites are numbered in the structure's order.", "The structure's stability wasn't tested in HSE06.", "The remaining notes are on the crystal's structure and ground state.", "The gap in r²SCAN is typically 20 to 30% too narrow, by our tests."], "values": {"electronic_permittivity": 6.85, "refractive_index": 2.62, "principal_refractive_indices": [2.615, 2.615, 2.624], "birefringence": 0.008, "reflectance_below_the_gap": 0.2, "electronic_polarisability_Å3_per_formula_unit": 33.9, "electronic_permittivity_tensor": [[6.84, 0, 0], [0, 6.84, 0], [0, 0, 6.88]], "born_charges_e": [{"site": "Sc1", "mean": 4.14, "tensor": [[4.13, 0.16, 0], [-0.16, 4.13, 0], [0, 0, 4.16]]}, {"site": "Sc2", "mean": 3.98, "tensor": [[4.02, -0.46, 0], [0.46, 4.02, 0], [0, 0, 3.9]]}, {"site": "Sc3", "mean": 4.1, "tensor": [[4.12, -0.07, 0], [0.07, 4.12, 0], [0, 0, 4.05]]}, {"site": "In", "mean": 3.92, "tensor": [[3.9, 0.25, 0], [-0.25, 3.9, 0], [0, 0, 3.95]]}, {"site": "S1", "mean": -2.71, "tensor": [[-2.66, 0.16, -0.93], [0.09, -2.81, -0.32], [-1.17, -0.47, -2.67]]}, {"site": "S2", "mean": -2.66, "tensor": [[-2.34, 0.15, -0.71], [0.14, -2.97, -0.48], [-0.77, -0.65, -2.69]]}]}, "structure": {"cell": {"a": 6.495, "c": 17.626}, "sites": [["Sc", "3a", 0, 0, 0], ["Sc", "3a", 0, 0, 0.1958], ["Sc", "3a", 0, 0, 0.5049], ["In", "3a", 0, 0, 0.7017], ["S", "9b", 0.0015, 0.69, 0.5972], ["S", "9b", 0.0107, 0.3102, 0.0975]], "relaxed_in": "r²SCAN", "starting_structure": "a calculated one from the Alexandria database"}, "ground_state": {"method": "r²SCAN", "program": "dft", "energy_above_hull_meV_per_atom": 45, "magnetic_order": "none"}, "notes_on_the_results": {"notes": ["The field's first k-mesh was too coarse, so HSE06's response is from a finer one."]}, "run_times": {"this_property": ["HSE06 single point (10 atoms, 25 k-points): 10 s on 16 vCPUs (AMD EPYC).", "HSE06 DFPT permittivity and Born charges with their ground state (10 atoms, 25 k-points): 7.6 min on 16 vCPUs (AMD EPYC).", "r²SCAN DFPT permittivity and Born charges with their ground state (10 atoms, 25 k-points): 68 s on 4 vCPUs (AMD EPYC).", "r²SCAN DFPT permittivity and Born charges with their ground state (10 atoms, 81 k-points, further k-points of its own for the field's response): 45 s on 4 vCPUs (Intel Xeon Platinum 8175M).", "HSE06 DFPT permittivity and Born charges with their ground state (10 atoms, 98 k-points, further k-points of its own for the field's response): 67 s on 32 vCPUs (AMD EPYC).", "Together these used 2.8 vCPU-hours."]}}